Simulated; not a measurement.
{"formula": "Ti4NiPd", "space_group": "P4/mmm", "property": "surface energy and work function", "of": {"face": "(0 0 1)", "termination": "half a plane of Pd, with Ti at 1.69 Å beneath it as cut"}, "method": {"name": "r²SCAN on a slab", "program": "dft", "known_error": "In our r²SCAN tests, work functions were 0.2 eV too low on average and up to 0.7 (37 faces of 16 crystals), and five elements' mean surface energies within 21% of measurement; compounds' are untested."}, "notes": ["The surface stress is rough: in our test on one face of a metal, it went from 0.8 to 1.9 N/m with the mesh and the thickness.", "The cut leaves half of one plane on each side, and a face that ends in a whole plane can have very different values.", "The cut breaks 43.3 Ti–Pd (2.73 Å), 10.8 Pd–Pd (3.04 Å) and 10.8 Ti–Ti (3.37 Å) bonds per nm², for the two new faces together.", "The slab is bare and stoichiometric. A learned potential (PET-OMat) chose its cut and starting positions, from which r²SCAN relaxed it. A reconstruction may have been missed, and no other thickness was tried."], "structure": {"cell": {"a": 3.038, "c": 9.875}, "sites": [["Ti", "2g", 0, 0, 0.3293], ["Ti", "2h", 0.5, 0.5, 0.151], ["Ni", "1a", 0, 0, 0], ["Pd", "1d", 0.5, 0.5, 0.5]], "relaxed_in": "r²SCAN", "starting_structure": "a calculated one from the Open Quantum Materials Database", "slab": {"atoms": 24, "thickness_A": 19.8, "surface_cell": {"a": 3.04, "b": 6.08, "gamma": 90.0}}}, "values": {"surface_energy_J_per_m2": 1.93, "work_function_eV": 4.21, "tensile_surface_stress_averaged_over_directions_N_per_m": 2.4, "outer_atoms_move_out_from_slab_middle_A": {"Pd": -0.2}}, "ground_state": {"method": "r²SCAN", "program": "dft", "energy_above_hull_meV_per_atom": 2, "magnetic_order": "none"}, "notes_on_the_results": {"notes": ["Another cut of this face gives 1.95 J/m², as the mean of its two sides."]}, "run_times": {"this_property": ["The learned potential PET-OMat, first guess at the structure, which DFT may not use (6 atoms): 7 s on 4 vCPUs (AMD EPYC).", "The learned potential PET-OMat, screening and relaxations of candidate slabs, 3 runs (at most 112 atoms): from 47 s (1 face) to 3.3 min (14 faces) on 16 vCPUs, summing to 4.9 min.", "r²SCAN relaxation in a fixed cell, 5 runs (cell with vacuum): from 31 s (12 atoms, 144 k-points, 4 steps) to 2.3 min (60 atoms, 24 k-points, 6 steps) on 16 vCPUs, summing to 6.3 min.", "r²SCAN single point, 4 runs: from 15 s (6 atoms, 2,268 k-points) to 38 s (12 atoms, 324 k-points, cell with vacuum) on 4 vCPUs (AMD EPYC), summing to 1.8 min.", "r²SCAN single point, 6 runs: from 17 s (12 atoms, 1,188 k-points) to 96 s (60 atoms, 54 k-points, cell with vacuum) on 16 vCPUs, summing to 4.8 min.", "Together these used 4.4 vCPU-hours.", "These runs were for 5 cuts of its faces together."]}}